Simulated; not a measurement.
{"formula": "W3MoSe4S4", "space_group": "P-6m2", "property": "band gap", "method": {"name": "HSE06, without phonons or spin–orbit coupling, but for the values that name the coupling", "program": "dft", "known_error": "In our tests on 150 semiconductors to which it gave 1 to 4 eV, HSE06 missed the measured gap by 0.3 eV on average, and was up to about 1 eV too narrow in ionic ones."}, "notes": ["The change that spin–orbit coupling makes to the gap is from HSE06 made self-consistent with it.", "In our tests on 16 gaps under 4 eV, HSE06 with the coupling was 0.2 eV narrower than measured on average, and it can be 1 eV narrower in an ionic crystal."], "values": {"band_gap_eV": 1.21, "gap_type": "indirect", "valence_top_at": "Γ", "conduction_bottom_at": "K", "least_direct_gap_eV": 1.27, "least_direct_gap_at": "K", "band_gap_with_spin_orbit_eV": 0.97, "gap_type_with_spin_orbit": "direct, or nearly so", "least_direct_gap_with_spin_orbit_eV": 0.97}, "structure": {"cell": {"a": 3.232, "c": 25.639}, "sites": [["W", "1a", 0, 0, 0], ["W", "2h", "1/3", "2/3", 0.2501], ["Mo", "1b", 0, 0, 0.5], ["Se", "2h", "1/3", "2/3", 0.0659], ["Se", "2h", "1/3", "2/3", 0.4344], ["S", "2g", 0, 0, 0.19], ["S", "2g", 0, 0, 0.3103]], "relaxed_in": "r²SCAN+rVV10", "starting_structure": "a calculated one from the Alexandria database"}, "ground_state": {"method": "r²SCAN+rVV10", "program": "dft", "energy_above_hull_meV_per_atom": 14, "band_gap_eV": 0.87, "band_gap_with_spin_orbit_eV": 0.74, "magnetic_order": "none"}, "notes_on_the_results": {"notes": ["The remaining notes are on the crystal's structure and ground state.", "The crystal's relaxation began in space group P3m1 with 12 atoms in the primitive cell, and ended within 0.03 Å of the higher symmetry of space group P-6m2."]}, "run_times": {"this_property": ["HSE06 single point with band energies, 2 runs (12 atoms, bands at 1 k-point): 20 s (25 k-points) and 96 s (162 k-points) on 16 vCPUs (AMD EPYC).", "HSE06 single point (12 atoms, 162 k-points): 1.8 min on 16 vCPUs (AMD EPYC).", "HSE06+SOC single point with band energies (12 atoms, 25 k-points, bands at 1 k-point): 2.8 min on 16 vCPUs (AMD EPYC).", "Together these used 1.7 vCPU-hours."]}}